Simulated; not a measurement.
{"formula": "MgS", "space_group": "F-43m", "property": "band gap under pressure", "method": {"name": "r²SCAN, from cells of slightly less and more volume with the shape and atoms relaxed, at 0 K", "program": "dft", "known_error": "In our tests of r²SCAN on nine mostly stiff crystals without moments, the gap's dE/d ln V was on average 1.0 eV from the measured one and its dE/dP 7 meV per GPa, though a soft crystal's error per GPa can be many times that."}, "notes": ["The remaining notes are on the crystal's structure and ground state.", "The gap in r²SCAN is typically 20 to 30% too narrow, by our tests."], "values": {"gap_slope_with_pressure_meV_per_GPa": 88.8, "gap_slope_with_log_volume_eV": -5.32, "least_direct_gap_slope_with_log_volume_eV": -5.32, "hydrostatic_bulk_modulus_GPa": 59.8}, "measured": ["Measured on MgS (Fm-3m): bulk modulus 78.9 GPa (powder, high-pressure equation of state).", "Measured on MgS (Fm-3m): bulk modulus 78.9 GPa."], "structure": {"cell": {"a": 5.663}, "sites": [["Mg", "4a", 0, 0, 0], ["S", "4c", 0.25, 0.25, 0.25]], "relaxed_in": "r²SCAN", "starting_structure": "a calculated one from the Open Quantum Materials Database"}, "ground_state": {"method": "r²SCAN", "program": "dft", "energy_above_hull_meV_per_atom": 31, "band_gap_eV": 4.14, "magnetic_order": "none"}, "notes_on_the_results": {"notes": ["With 2% less and more volume (steps of 0.02 in ln V), and the shape and atoms relaxed, the pressure changes by +1.24 and −1.15 GPa, which is a bulk modulus of 59.8 GPa.", "The r²SCAN gap changes by +107 meV when squeezed and by −105 meV when stretched, so dE/d ln V is −5.32 eV and dE/dP is 88.8 meV per GPa.", "The gap stays direct, so the least direct gap has nearly the same slope.", "The remaining notes are on the crystal's structure and ground state.", "The crystal lies 31 meV per atom above another structure of this formula, a measured one (COD 9008672) in space group Fm-3m."]}, "run_times": {"this_property": ["r²SCAN relaxation in a fixed cell, 3 runs (2 atoms, 9×9×9 k-mesh, 1 step): 2 to 5 s each on 4 vCPUs, summing to 9 s.", "r²SCAN single point with band energies, 3 runs (2 atoms, 6×6×6 k-mesh, bands at 32 k-points): 1 s each on 4 vCPUs (AMD EPYC), summing to 3 s.", "Together these used 48 vCPU-seconds."]}}